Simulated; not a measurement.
{"formula": "TiF4", "space_group": "P-1", "property": "Bader charges", "method": {"name": "r²SCAN+rVV10, with Bader's analysis of the density", "program": "our DFT code", "known_error": "In our tests on over 100 crystals, our DFT code's and VASP's mean charges of an element differed by 0.01 e in the median, and by about 0.3 e at most, in perchlorates, where our DFT code's match a calculation with all the electrons."}, "notes": ["Sites are numbered by element in the order of the structure's list, and are given only where an element's atoms differ by 0.05 e or more.", "A Bader charge is not an oxidation state: in a salt it's usually smaller, and in an alloy it also counts how the atoms share the space.", "Our own script averages the atoms' charges, and gives any maximum of the density on a bond between two like atoms of a non-metal or metalloid to those atoms.", "The remaining notes are on the crystal's structure and ground state.", "The gap of a halide in r²SCAN+rVV10 is typically 25 to 35% too narrow, by our tests."], "caution": "The crystal's structure or ground state is in some doubt; see the notes after the results.", "structure": {"cell": {"a": 4.853, "b": 5.368, "c": 5.739, "alpha": 105.66, "beta": 90.09, "gamma": 115.89}, "sites": [["Ti", "2i", 0.2471, 0.493, 0.3168], ["F", "2i", 0.171, 0.7188, 0.6539], ["F", "2i", 0.218, 0.7438, 0.192], ["F", "2i", 0.2835, 0.2518, 0.0626], ["F", "2i", 0.3303, 0.2854, 0.5469]], "relaxed_in": "r²SCAN+rVV10", "starting_structure": "a calculated one from the Alexandria database"}, "values": {"mean_charges_e": {"Ti": 2.5, "F": -0.62}, "charges_of_unlike_sites_e": {"F1": -0.68, "F2": -0.57, "F3": -0.57, "F4": -0.68}, "mean_basin_volumes_Å3": {"Ti": 6.8, "F": 14.3}}, "ground_state": {"method": "r²SCAN+rVV10", "program": "our DFT code", "energy_above_hull_meV_per_atom": 31, "magnetic_order": "none"}, "notes_on_the_results": {"notes": ["The remaining notes are on the crystal's structure and ground state.", "The crystal lies 31 meV per atom above another structure of this formula, one from our own calculations in space group P-42_1m.", "Another structure of this formula, one from the Materials Project in space group Pnma, lies 22 meV per atom below the crystal."]}, "run_times": {"this_property": ["Our DFT code, r²SCAN+rVV10 single point with Bader charges (10 atoms, 336 k-points): 10 s on 16 vCPUs (AMD EPYC)."]}}